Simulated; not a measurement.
{"formula": "Ag2HgGeTeSe3", "space_group": "Cm", "property": "Seebeck coefficient against doping and temperature", "of": {"carriers": "electrons"}, "method": {"name": "Boltzmann equation at a constant relaxation time, on r²SCAN's bands with spin–orbit coupling and without rVV10", "program": "The DFT code and BoltzTraP2 26.3.1", "known_error": "In our tests on six undoped semimetals at 300 K, it had the wrong sign in four, and missed the measured coefficients by 9 to 177 μV/K. In later tests with the DFT code on ScAs and WSi₂, whose bands overlap by over 1 eV, it had the right signs, and missed their small coefficients by up to 7 μV/K. In our tests on 18 doped crystals with gaps under 1 eV in r²SCAN, it missed 76 measured coefficients by 24 μV/K in the median, and nine in ten by under 100."}, "notes": ["BoltzTraP2 interpolated the bands from 334 k-points that symmetry leaves distinct, and misses further points near the edges by about 3 meV.", "The undoped values hang on the gap, and the coefficient above all on the assumption that electrons and holes have the same relaxation time.", "Each mass is that of one parabolic band with as many electrons and the same conductivity or Seebeck coefficient. Those are of the electrons alone, and count the undoped crystal's own among them.", "The values without an axis are for grains of all orientations side by side. In so low a symmetry the axes are the conductivity's principal ones, which are found anew at each doping and temperature.", "While one sign of carrier conducts, the coefficient depends on how the relaxation time changes with energy, and not on its length. The second set of values has scattering in proportion to the density of states, which in doped crystals missed measurements by more, nearly always falling short, and sometimes had the wrong sign.", "Doping only moves the Fermi level in the static crystal's bands, which is crude at 10²¹ per cm³. Phonon drag and polarons are left out, and whether the crystal can be so doped or so heated isn't calculated.", "The remaining notes are on the crystal's structure and ground state.", "r²SCAN+rVV10 puts Cu's and Ag's filled d levels too high, so such a compound's gap is typically 0.6 to 1.1 eV too narrow, and can close."], "caution": "Some of these results are doubtful; see the notes after them.", "values": {"net_doping_per_cm3": [1e+18, 1e+19, 1e+20, 1e+21], "seebeck_coefficient_microvolt_per_K": {"300 K": [-71, -58, -47, null], "600 K": [-44, -83, -88, null], "900 K": [-54, -79, -124, null]}, "seebeck_coefficient_with_scattering_by_density_of_states_microvolt_per_K": {"300 K": [-84, -10, 23, null], "600 K": [-56, -32, 27, null], "900 K": [-42, -33, 17, null]}, "seebeck_coefficient_by_axis_microvolt_per_K": {"best conducting": {"300 K": [-42, -48, -48, null], "600 K": [10, -54, -89, null], "900 K": [7, -30, -122, null]}, "second": {"300 K": [-101, -65, -47, null], "600 K": [-78, -102, -92, null], "900 K": [-96, -114, -132, null]}, "third": {"300 K": [-113, -67, -42, null], "600 K": [-125, -114, -81, null], "900 K": [-136, -135, -116, null]}}, "conductivity_over_relaxation_time_1e18_per_ohm_m_s": {"300 K": [0.68, 2.2, 11, null], "600 K": [1.9, 2.5, 11, null], "900 K": [3.6, 4.0, 11, null]}, "conductivity_over_relaxation_time_by_axis_1e18_per_ohm_m_s": {"best conducting": {"300 K": [1.1, 3.0, 14, null], "600 K": [2.9, 3.5, 14, null], "900 K": [5.3, 5.6, 13, null]}, "second": {"300 K": [0.51, 2.0, 12, null], "600 K": [1.6, 2.2, 11, null], "900 K": [3.2, 3.6, 11, null]}, "third": {"300 K": [0.4, 1.7, 8.2, null], "600 K": [1.2, 1.8, 8.1, null], "900 K": [2.4, 2.8, 7.8, null]}}, "undoped_seebeck_coefficient_microvolt_per_K": {"300 K": -43, "600 K": -37, "900 K": -51}, "undoped_seebeck_coefficient_with_scattering_by_density_of_states_microvolt_per_K": {"300 K": -100, "600 K": -59, "900 K": -43}, "undoped_seebeck_coefficient_by_axis_microvolt_per_K": {"best conducting": {"300 K": -5, "600 K": 19, "900 K": 11}, "second": {"300 K": -84, "600 K": -73, "900 K": -93}, "third": {"300 K": -109, "600 K": -125, "900 K": -136}}, "undoped_conductivity_over_relaxation_time_1e18_per_ohm_m_s": {"300 K": 0.59, "600 K": 1.8, "900 K": 3.6}, "undoped_conductivity_over_relaxation_time_by_axis_1e18_per_ohm_m_s": {"best conducting": {"300 K": 1.0, "600 K": 2.9, "900 K": 5.3}, "second": {"300 K": 0.43, "600 K": 1.5, "900 K": 3.1}, "third": {"300 K": 0.33, "600 K": 1.2, "900 K": 2.4}}, "undoped_carriers_of_each_sign_per_cm3": {"300 K": 1.5e+18, "600 K": 7.1e+18, "900 K": 1.9e+19}, "fermi_level_above_the_conduction_band_bottom_eV": {"300 K": [0.04, 0.15, 0.43, null], "600 K": [0.1, 0.15, 0.41, null], "900 K": [0.16, 0.18, 0.37, null]}, "conductivity_mass_in_electron_masses": {"300 K": [0.091, 0.13, 0.25, null], "600 K": [0.13, 0.15, 0.26, null], "900 K": [0.18, 0.19, 0.27, null]}, "seebeck_mass_in_electron_masses": {"300 K": [0.082, 0.092, 0.34, null], "600 K": [0.1, 0.11, 0.33, null], "900 K": [0.16, 0.17, 0.35, null]}, "highest_power_factor_over_relaxation_time_1e10_W_per_m_K2_s": {"300 K": 3.5, "600 K": 12, "900 K": 24}, "doping_at_that_power_factor_per_cm3": {"300 K": 2e+20, "600 K": 2e+20, "900 K": 2e+20}, "seebeck_coefficient_at_that_power_factor_microvolt_per_K": {"300 K": -45, "600 K": -82, "900 K": -109}, "gap_of_these_bands_eV": 0.01}, "structure": {"cell": {"a": 8.58, "b": 8.348, "c": 7.34, "beta": 124.38}, "sites": [["Ag", "4b", 0, 0.2219, 0], ["Hg", "2a", 0.4382, 0, 0.4843], ["Ge", "2a", 0.9499, 0, 0.4815], ["Te", "2a", 0.3164, 0, 0.7618], ["Se", "2a", 0.8292, 0, 0.7017], ["Se", "4b", 0.3602, 0.2722, 0.2441]], "relaxed_in": "r²SCAN+rVV10", "starting_structure": "a calculated one from the Open Quantum Materials Database"}, "ground_state": {"method": "r²SCAN+rVV10", "program": "dft", "energy_above_hull_meV_per_atom": 30, "magnetic_order": "none"}, "notes_on_the_results": {"notes": ["The undoped crystal's own electrons and holes change the coefficient by 10 μV/K or more up to 10¹⁸ per cm³ at 300 K, up to 10¹⁹ at 600 K and up to 10¹⁹ at 900 K, and the second set's often at heavier doping and lower temperature too. Those values hang on the gap, and on giving electrons and holes the same relaxation time. r²SCAN usually makes a gap too narrow. HSE06 gives these bands a gap of 0.35 eV.", "The bands have a gap of 0.01 eV, against a gap or overlap of under 0.05 eV without spin–orbit coupling. A narrow gap or an overlap can change much with the method, and these results with it.", "Within 0.3 eV of their bottom, the conduction bands have minima at Γ (one valley).", "If the real crystal has a gap, even HSE06 may leave it too narrow or closed, since the structure was relaxed without one, which can move the bonds that set it.", "A null Seebeck coefficient at one doping is where the Fermi level would lie over 0.5 eV beyond the gap, which wasn't calculated.", "The highest power factor is sought among the dopings of 10¹⁷ to 10²¹ per cm³ that give the coefficient the carriers' own sign, and leave the Fermi level within 0.5 eV of the gap. At 300, 600 and 900 K it is still rising at one of those limits. At 300 and 600 K its coefficient is under 100 μV/K in size, so the carriers' own conduction of heat would leave a poor thermoelectric.", "The remaining notes are on the crystal's structure and ground state.", "The crystal's relaxation moved far from the starting structure."]}, "run_times": {"this_property": ["r²SCAN single point (8 atoms, 45 k-points): 9 s on 4 vCPUs (AMD EPYC).", "r²SCAN single point (8 atoms, 384 k-points): 16 s on 16 vCPUs (AMD EPYC).", "r²SCAN single point with band energies (8 atoms, 200 k-points, bands at 303 k-points): 32 s on 16 vCPUs (AMD EPYC).", "r²SCAN single point with band energies, 2 runs (8 atoms, 200 k-points): 25 s (bands at 15 k-points) and 26 s (bands at 16 k-points) on 4 vCPUs (AMD EPYC).", "r²SCAN+SOC single point with band energies, 4 runs (8 atoms, 245 k-points): from 54 s (bands at 39 k-points) to 86 s (bands at 108 k-points) on 16 vCPUs (AMD EPYC), summing to 4.7 min.", "BoltzTraP2, band interpolation and Boltzmann transport (8 atoms, 10 bands, 334 irreducible k-points): 17 s on 4 vCPUs (Intel Xeon).", "BoltzTraP2, band interpolation and search for valleys (8 atoms, 10 bands, 334 irreducible k-points): 14 s on 4 vCPUs (Intel Xeon).", "Together these used 94 vCPU-minutes."]}}